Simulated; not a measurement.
{"formula": "Hf3Ni5", "space_group": "Cmcm", "property": "electric field gradients and quadrupole couplings", "method": {"name": "r²SCAN", "program": "our DFT code", "known_error": "In our tests on 74 crystals, 83 quadrupole couplings of various elements lay typically 10% from the measured ones, and within 25% four times in five, though small ones can be far off."}, "notes": ["The gradients are for atoms at rest. Vzz is the tensor's principal value of largest size. A coupling is the size of eQVzz/h, for the isotope's tabulated quadrupole moment Q (Stone, IAEA, INDC(NDS)-0833, 2021). A site's number counts its element's sites in the structure's order.", "Spin–orbit coupling is left out, which can move the gradients at and beside Hf. In our tests it moved some heavy elements' by next to nothing, and Bi's in Bi₂Se₃ by over half."], "caution": "Some of these results are doubtful; see the notes after them.", "structure": {"cell": {"a": 8.202, "b": 6.35, "c": 8.823}, "sites": [["Hf", "4c", 0, 0.1457, 0.25], ["Hf", "8e", 0.2983, 0, 0], ["Ni", "4c", 0, 0.5453, 0.25], ["Ni", "8f", 0, 0.1766, 0.5558], ["Ni", "8g", 0.2158, 0.7942, 0.25]], "relaxed_in": "r²SCAN", "starting_structure": "a calculated one from the Alexandria database"}, "values": {"sites": {"Hf1": {"Vzz_1e21_V_per_m2": 8.38, "asymmetry": 0.64, "Vzz_axis": "along a", "isotope": "177Hf", "quadrupole_coupling_size_MHz": 683, "highest_NQR_line_MHz": 140}, "Hf2": {"Vzz_1e21_V_per_m2": 3.24, "asymmetry": 0.42, "Vzz_axis": "towards a neighbouring Ni", "isotope": "177Hf", "quadrupole_coupling_size_MHz": 264, "highest_NQR_line_MHz": 55.5}, "Ni1": {"Vzz_1e21_V_per_m2": -1.96, "asymmetry": 0.82, "isotope": "61Ni", "quadrupole_coupling_size_MHz": 7.67, "highest_NQR_line_MHz": 4.24}, "Ni2": {"Vzz_1e21_V_per_m2": 3.99, "asymmetry": 0.63, "isotope": "61Ni", "quadrupole_coupling_size_MHz": 15.6, "highest_NQR_line_MHz": 8.32}, "Ni3": {"Vzz_1e21_V_per_m2": 3.05, "asymmetry": 0.92, "isotope": "61Ni", "quadrupole_coupling_size_MHz": 11.9, "highest_NQR_line_MHz": 6.76}}}, "ground_state": {"method": "r²SCAN", "program": "our DFT code", "energy_above_hull_meV_per_atom": 40, "magnetic_order": "none"}, "notes_on_the_results": {"notes": ["The gradient at Ni1, Ni2 and Ni3 is less sure than the known error says. In our repeats of gradients over 0.3 × 10²¹ V/m² that passed our other checks, our DFT code's and VASP's sizes differed by over a quarter at 17 of 48 sites of Ni and 12 of 44 of Ir, against 4% of all others.", "At Ni1, Ni2 and Ni3, a coarser mesh of k-points may change the gradient by up to a quarter, or by 0.04 × 10²¹ V/m² where it is small.", "Where the asymmetry is near 1, Vzz's sign and axis say little."]}, "run_times": {"this_property": ["Our DFT code, r²SCAN single point with electric field gradients, 2 runs (16 atoms): 17 s (360 k-points) and 32 s (800 k-points) on 16 vCPUs (AMD EPYC)."]}}